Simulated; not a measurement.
{"material": "amorphous SiO₂/largely crystalline HfO₂ with an oxide layer of 75% Ce and 25% Al", "family": "dipole layers between amorphous silica and largely crystalline hafnia", "design": {"dopant": "Al", "codopant": "Ce", "share": 75}, "added_cations_1e14_per_cm2": {"Al": 1.81, "Ce": 5.44}, "method": "Learned potentials made this structure. NEP89 quenched the two films, and PET-MAD relaxed them, and then, with every mass set to 25 u, melted the middle of the stack at 5000 K, held it at 3200 K for 4.5 ps, cooled it to 1400 K in 9 ps and then to 100 K, and relaxed it. r²SCAN at 500 eV (PAW, Γ point, dipole correction) then relaxed it for up to 12 steps, towards 0.12 eV/Å. Atoms tagged 0 stayed where the potentials put them, and those tagged 2 moved as one body. The undoped stacks' and crystalline oxides' values were calculated beforehand in the DFT code, with the same PAW files. A threshold shift is the vacuum step of a blank, which is the same stack with a layer of HfO₂, less this stack's.", "check_against_measurements": "This method missed its check: for six elements, differences between mean shifts were 0.32 V off, where 0.25 was allowed and predicting no change gives 0.44. That supports a large change's direction, and not its size. The other quantities are unchecked. Measured with Al alone, in other stacks: +40 mV for each 10¹⁴/cm² (Suarez-Segovia et al., IEEE Electron Device Letters), and +0.12 V for 0.56 nm of its oxide (Zheng et al., IEEE Transactions on Electron Devices, 2022). No measured shift was compared for Ce.", "limits": "There is no silicon channel, gate metal or fixed charge, and the layer was put at the interface by hand. The potentials have no explicit long-range electrostatics. PET-MAD's energies favour large dipoles more than r²SCAN's do, so it probably exaggerates differences between layers. The slab's free faces can set its gap. The melt's height is fixed by an assumed volume for each oxide, which the added thickness mostly repeats.", "note": "This is one small glass. Its step scatters from glass to glass by 0.6 to 1.2 V, depending on the layer, so only the mean of many is a prediction. A state's shares are as the DFT code divides it among the atoms, and another division would give other shares.", "zero_of_the_shifts": "The blank only adds HfO₂ to HfO₂, which should shift nothing, yet its vacuum step lies 0.26 ± 0.05 V from that of the stack with no layer, for an unknown cause. So the zero of these shifts is unsure by about that much, and those from the blank were mostly more negative than the measured ones.", "threshold_shift_of_all_cells_V": {"mean": -0.369, "standard_error": 0.062, "cells": 121, "mean_from_the_stack_with_no_layer": -0.102}, "r2SCAN": {"vacuum_step_hafnia_less_silica_eV": -0.953, "slab_gap_eV": 1.401, "highest_filled_state_shares": {"O": 0.95, "Si": 0.0, "Hf": 0.05, "Ce": 0.0, "Al": 0.0}, "lowest_empty_state_shares": {"O": 0.03, "Si": 0.0, "Hf": 0.0, "Ce": 0.97, "Al": 0.0}, "threshold_shift_V": -0.64, "largest_force_left_eV_per_angstrom": 0.062, "dopants": {"Al": {"effective_coordination_number": 4.7, "oxygen_bond_angstrom": 1.816, "share_of_its_oxygens_on_Si": 0.3, "share_of_its_oxygens_on_Hf": 0.6}, "Ce": {"effective_coordination_number": 4.64, "oxygen_bond_angstrom": 2.222, "share_of_its_oxygens_on_Si": 0.46, "share_of_its_oxygens_on_Hf": 0.5}}, "Si_O_Si_bridges": 41, "oxygens_on_one_Si": 14, "O_O_bonds": 0}, "structure_from_the_learned_potentials": {"cell_angstrom": [10.5, 10.5, 29.0], "elements": "O O O Si O O Si O O Si Si Si O O Si Si O Si O Si O Si Si Si O O Si O Si O O O Si Si O O Si O O Si O O Si O O O O O O O O O O Si O Si Si O O Si O O O O O O O O Si O O O O O O O Hf Hf Hf Hf Hf Hf O Hf O Hf O O O O Hf O Hf O O O Hf O O Hf O O O O O O Hf Hf O O O O Hf Hf O O O O O O O O O O Hf O O O O O Hf Hf Hf Hf O Hf O Hf O O O O O Hf O O O Ce O Ce Al O Ce O O O O O O O O Ce Al O Ce O Ce", "tags": "10010000100000111011110111110010001010000100001011110011000110000111010121122221211111121222112222112211111121212121211121222121221122221212122111111111111111111111111", "positions_angstrom": [[2.757, 10.218, 13.526], [1.394, 6.51, 7.326], [8.62, 4.161, 5.068], [0.356, 6.352, 10.886], [8.257, 10.079, 8.608], [5.277, 7.773, 5.54], [3.845, 8.242, 6.108], [9.301, 0.424, 6.507], [5.455, 8.071, 10.177], [4.896, 7.31, 8.819], [1.675, 0.043, 8.694], [8.517, 4.153, 8.196], [9.757, 8.275, 7.24], [2.667, 0.768, 7.657], [8.492, 10.142, 10.241], [6.863, 2.285, 11.003], [5.49, 2.166, 11.863], [6.628, 7.547, 6.394], [4.084, 6.084, 9.5], [3.58, 6.629, 13.752], [3.994, 2.183, 9.759], [8.145, 5.028, 11.038], [4.367, 3.67, 6.111], [6.619, 7.802, 11.293], [9.889, 10.176, 11.062], [1.805, 5.626, 10.764], [9.966, 1.54, 15.11], [2.532, 10.019, 16.134], [2.022, 5.938, 5.943], [6.277, 7.185, 7.961], [7.877, 6.559, 14.569], [3.202, 4.806, 5.977], [3.911, 0.792, 6.646], [8.727, 9.536, 7.158], [6.501, 2.629, 9.448], [3.847, 7.892, 7.712], [3.533, 9.692, 14.863], [3.892, 2.138, 5.688], [4.679, 3.568, 7.7], [0.535, 7.675, 8.046], [0.061, 2.708, 6.237], [7.71, 3.556, 11.597], [7.195, 4.681, 5.739], [7.486, 8.92, 6.326], [1.434, 8.998, 8.29], [0.747, 5.16, 5.226], [9.844, 0.571, 13.758], [3.81, 9.864, 5.866], [0.032, 7.102, 9.491], [7.922, 8.694, 10.806], [7.136, 6.241, 11.417], [2.722, 2.215, 12.084], [7.202, 4.192, 7.277], [10.064, 4.243, 5.888], [10.249, 5.04, 14.326], [3.418, 5.706, 10.936], [5.148, 2.332, 8.629], [7.341, 6.294, 5.678], [0.371, 0.977, 8.493], [4.033, 2.688, 11.306], [2.07, 0.091, 10.26], [2.702, 7.331, 5.354], [9.688, 4.899, 7.339], [8.979, 2.593, 8.313], [5.714, 4.137, 5.261], [0.316, 7.316, 12.197], [4.058, 4.304, 11.372], [8.111, 5.0, 9.446], [9.943, 1.676, 7.361], [3.781, 6.76, 12.133], [5.21, 1.019, 7.642], [6.459, 8.346, 12.8], [9.959, 0.76, 23.932], [4.707, 1.657, 17.822], [6.294, 4.359, 20.261], [1.21, 3.153, 21.916], [2.962, 4.57, 22.397], [1.21, 1.907, 23.503], [8.216, 7.152, 23.507], [9.732, 5.537, 18.827], [6.462, 4.571, 22.396], [8.237, 2.576, 19.776], [8.026, 9.396, 14.824], [8.444, 8.434, 19.741], [2.17, 5.9, 14.008], [2.882, 0.694, 17.96], [10.107, 0.574, 16.436], [8.221, 8.401, 21.924], [9.304, 9.079, 17.99], [1.212, 5.68, 22.116], [9.963, 9.816, 22.41], [1.213, 8.402, 21.923], [1.286, 3.037, 19.649], [7.886, 6.64, 19.002], [9.966, 8.448, 23.886], [2.961, 8.45, 23.88], [8.211, 1.905, 23.502], [2.959, 3.203, 23.872], [6.622, 8.581, 17.066], [6.473, 5.329, 18.525], [9.96, 3.201, 23.877], [4.71, 0.432, 22.113], [9.956, 9.689, 20.35], [1.116, 10.153, 18.416], [6.508, 9.212, 20.05], [6.369, 1.773, 19.946], [4.539, 8.414, 19.813], [2.993, 5.759, 18.688], [4.713, 5.684, 22.108], [9.968, 4.173, 20.32], [6.459, 3.202, 23.867], [3.016, 4.335, 20.215], [2.959, 9.818, 22.406], [8.599, 4.901, 15.467], [2.966, 6.008, 23.925], [4.641, 4.251, 18.163], [8.213, 0.428, 22.117], [3.024, 5.552, 16.629], [8.198, 4.05, 18.441], [1.499, 7.506, 17.975], [2.961, 0.762, 23.928], [10.142, 7.131, 19.978], [1.209, 0.43, 22.118], [4.708, 3.158, 21.913], [6.461, 9.819, 22.405], [1.149, 4.745, 18.457], [6.463, 6.008, 23.924], [4.322, 9.633, 18.247], [8.217, 3.153, 21.915], [8.214, 5.681, 22.113], [4.619, 4.575, 16.022], [4.71, 2.826, 19.727], [4.71, 1.908, 23.497], [4.714, 7.154, 23.503], [9.962, 6.006, 23.929], [9.963, 4.568, 22.401], [8.143, 0.966, 18.378], [1.213, 7.153, 23.508], [3.431, 3.245, 15.322], [6.464, 8.45, 23.877], [2.927, 9.624, 20.344], [4.712, 8.406, 21.921], [6.459, 0.761, 23.926], [1.231, 8.522, 19.808], [3.659, 8.053, 14.548], [9.72, 5.261, 11.328], [1.76, 2.385, 17.61], [1.486, 3.895, 15.847], [0.926, 2.211, 14.728], [8.984, 9.048, 13.184], [9.86, 0.394, 18.285], [0.116, 7.986, 14.624], [0.515, 8.759, 16.555], [8.974, 2.812, 15.414], [5.06, 10.019, 15.285], [2.846, 7.16, 20.091], [9.705, 5.722, 16.834], [2.938, 1.762, 19.798], [4.833, 5.85, 14.446], [10.175, 1.797, 19.426], [7.624, 0.859, 10.929], [6.327, 7.954, 15.081], [0.536, 6.485, 13.771], [6.618, 4.982, 16.464], [1.392, 0.61, 12.215], [4.952, 6.735, 18.722], [6.246, 0.068, 17.675]]}, "structure_after_r2SCAN": {"cell_angstrom": [10.5, 10.5, 29.0], "elements": "O O O Si O O Si O O Si Si Si O O Si Si O Si O Si O Si Si Si O O Si O Si O O O Si Si O O Si O O Si O O Si O O O O O O O O O O Si O Si Si O O Si O O O O O O O O Si O O O O O O O Hf Hf Hf Hf Hf Hf O Hf O Hf O O O O Hf O Hf O O O Hf O O Hf O O O O O O Hf Hf O O O O Hf Hf O O O O O O O O O O Hf O O O O O Hf Hf Hf Hf O Hf O Hf O O O O O Hf O O O Ce O Ce Al O Ce O O O O O O O O Ce Al O Ce O Ce", "tags": "10010000100000111011110111110010001010000100001011110011000110000111010121122221211111121222112222112211111121212121211121222121221122221212122111111111111111111111111", "positions_angstrom": [[2.898, 10.164, 13.44], [1.394, 6.51, 7.326], [8.62, 4.161, 5.068], [0.374, 6.266, 10.806], [8.257, 10.079, 8.608], [5.277, 7.773, 5.54], [3.845, 8.242, 6.108], [9.301, 0.424, 6.507], [5.423, 8.084, 10.17], [4.896, 7.31, 8.819], [1.675, 0.043, 8.694], [8.517, 4.153, 8.196], [9.757, 8.275, 7.24], [2.667, 0.768, 7.657], [8.5, 10.121, 10.236], [6.867, 2.26, 11.0], [5.497, 2.14, 11.868], [6.628, 7.547, 6.394], [4.117, 6.044, 9.453], [3.62, 6.582, 13.643], [3.996, 2.17, 9.758], [8.133, 5.009, 11.013], [4.367, 3.67, 6.111], [6.598, 7.786, 11.256], [9.904, 10.108, 11.03], [1.813, 5.531, 10.662], [9.991, 1.346, 14.974], [2.653, 9.934, 16.029], [2.022, 5.938, 5.943], [6.277, 7.185, 7.961], [8.049, 6.448, 14.272], [3.202, 4.806, 5.977], [3.911, 0.792, 6.646], [8.727, 9.536, 7.158], [6.503, 2.614, 9.451], [3.847, 7.892, 7.712], [3.661, 9.626, 14.771], [3.892, 2.138, 5.688], [4.679, 3.568, 7.7], [0.535, 7.675, 8.046], [0.061, 2.708, 6.237], [7.702, 3.546, 11.598], [7.195, 4.681, 5.739], [7.486, 8.92, 6.326], [1.434, 8.998, 8.29], [0.747, 5.16, 5.226], [9.931, 0.269, 13.706], [3.81, 9.864, 5.866], [0.015, 7.067, 9.46], [7.899, 8.674, 10.776], [7.136, 6.233, 11.383], [2.738, 2.198, 12.086], [7.202, 4.192, 7.277], [10.064, 4.243, 5.888], [10.361, 4.8, 14.088], [3.423, 5.658, 10.866], [5.148, 2.332, 8.629], [7.341, 6.294, 5.678], [0.371, 0.977, 8.493], [4.044, 2.666, 11.303], [2.092, 0.087, 10.253], [2.702, 7.331, 5.354], [9.688, 4.899, 7.339], [8.979, 2.593, 8.313], [5.714, 4.137, 5.261], [0.364, 7.218, 12.116], [4.083, 4.284, 11.354], [8.067, 5.0, 9.429], [9.943, 1.676, 7.361], [3.753, 6.763, 12.025], [5.21, 1.019, 7.642], [6.425, 8.29, 12.767], [10.031, 0.587, 23.653], [4.766, 1.46, 17.666], [6.343, 4.223, 20.0], [1.282, 2.98, 21.638], [3.034, 4.397, 22.119], [1.281, 1.734, 23.225], [8.287, 6.979, 23.228], [9.797, 5.346, 18.562], [6.534, 4.398, 22.118], [8.32, 2.376, 19.556], [8.018, 9.237, 14.738], [8.478, 8.254, 19.445], [2.222, 5.857, 13.923], [3.012, 0.417, 18.025], [10.151, 0.469, 16.342], [8.293, 8.228, 21.646], [9.451, 8.828, 17.721], [1.283, 5.508, 21.838], [10.034, 9.643, 22.131], [1.285, 8.229, 21.645], [1.374, 2.881, 19.404], [7.969, 6.451, 18.716], [10.037, 8.275, 23.608], [3.033, 8.277, 23.601], [8.283, 1.732, 23.223], [3.031, 3.03, 23.594], [6.75, 8.391, 16.954], [6.563, 5.139, 18.25], [10.032, 3.028, 23.599], [4.782, 0.259, 21.835], [9.995, 9.54, 20.038], [1.178, 9.962, 18.228], [6.574, 9.022, 19.829], [6.448, 1.629, 19.727], [4.652, 8.222, 19.543], [3.07, 5.614, 18.431], [4.785, 5.512, 21.83], [10.04, 4.009, 20.044], [6.53, 3.028, 23.589], [3.106, 4.2, 19.93], [3.031, 9.645, 22.128], [8.666, 4.699, 15.152], [3.038, 5.834, 23.647], [4.767, 4.063, 17.858], [8.285, 0.255, 21.839], [3.124, 5.34, 16.378], [8.238, 3.829, 18.192], [1.593, 7.325, 17.707], [3.032, 0.589, 23.65], [10.2, 6.95, 19.71], [1.28, 0.257, 21.84], [4.78, 2.985, 21.635], [6.532, 9.646, 22.127], [1.23, 4.576, 18.18], [6.534, 5.835, 23.646], [4.468, 9.424, 17.971], [8.288, 2.98, 21.637], [8.285, 5.508, 21.835], [4.708, 4.382, 15.757], [4.81, 2.69, 19.491], [4.781, 1.735, 23.219], [4.786, 6.981, 23.225], [10.033, 5.833, 23.651], [10.034, 4.395, 22.123], [8.22, 0.66, 18.293], [1.284, 6.98, 23.23], [3.505, 3.077, 15.061], [6.536, 8.277, 23.599], [3.014, 9.502, 19.981], [4.784, 8.234, 21.643], [6.53, 0.588, 23.648], [1.289, 8.288, 19.539], [3.755, 7.977, 14.482], [9.725, 5.193, 11.253], [1.901, 2.177, 17.459], [1.577, 3.683, 15.72], [0.928, 2.024, 14.533], [8.991, 8.804, 13.114], [9.941, 0.146, 18.227], [0.099, 7.787, 14.511], [0.654, 8.732, 16.318], [8.932, 2.585, 15.128], [5.194, 9.939, 15.191], [2.929, 7.002, 19.846], [9.78, 5.373, 16.562], [3.029, 1.633, 19.692], [4.887, 5.754, 14.247], [10.268, 1.633, 19.224], [7.652, 0.85, 10.933], [6.398, 7.712, 15.0], [0.576, 6.319, 13.656], [6.716, 4.91, 16.156], [1.422, 0.58, 12.219], [5.029, 6.553, 18.448], [6.33, -0.057, 17.355]]}, "run_times": ["melt and quench of 2 cells with the learned potential PET-MAD, 64 runs (167 atoms): 2,063 to 5,557 s each on 4 vCPUs (AMD EPYC, Intel Xeon).", "r²SCAN relaxation, 128 runs (167 atoms): 404 to 10,695 s each on 16 vCPUs (AMD EPYC, Intel Xeon).", "HSE06 single point, 3 runs (167 atoms): 471 to 1,102 s each on 16 vCPUs (AMD EPYC, Intel Xeon)."]}